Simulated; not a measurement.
{"formula": "SrZnOSe", "space_group": "Cmc2_1", "property": "band gap under pressure", "method": {"name": "r²SCAN, from cells of slightly less and more volume with the shape and atoms relaxed, at 0 K", "program": "dft", "known_error": "In our tests of r²SCAN on nine mostly stiff crystals without moments, the gap's dE/d ln V was on average 1.0 eV from the measured one and its dE/dP 7 meV per GPa, though a soft crystal's error per GPa can be many times that."}, "notes": ["The remaining notes are on the crystal's structure and ground state.", "The gap in r²SCAN is typically 20 to 30% too narrow, by our tests."], "caution": "The crystal's structure or ground state is in some doubt; see the notes after the results.", "structure": {"cell": {"a": 4.055, "b": 13.526, "c": 6.13}, "sites": [["Sr", "4a", 0, 0.1484, 0], ["Zn", "4a", 0, 0.4393, 0.0967], ["O", "4a", 0, 0.4432, 0.4184], ["Se", "4a", 0, 0.1629, 0.4999]], "relaxed_in": "r²SCAN", "starting_structure": "a calculated one from the Open Quantum Materials Database"}, "values": {"gap_slope_with_pressure_meV_per_GPa": 64.5, "gap_slope_with_log_volume_eV": -3.97, "least_direct_gap_slope_with_log_volume_eV": -3.97, "hydrostatic_bulk_modulus_GPa": 61.4}, "ground_state": {"method": "r²SCAN", "program": "dft", "energy_above_hull_meV_per_atom": 21, "band_gap_eV": 2.63, "magnetic_order": "none"}, "notes_on_the_results": {"notes": ["With 2% less and more volume (steps of 0.02 in ln V), and the shape and atoms relaxed, the pressure changes by +1.29 and −1.17 GPa, which is a bulk modulus of 61.4 GPa. Each 1% of volume changes a by 0.28%, b by 0.45% and c by 0.27%.", "The r²SCAN gap changes by +79 meV when squeezed and by −79 meV when stretched, so dE/d ln V is −3.97 eV and dE/dP is 64.5 meV per GPa.", "The gap stays direct, so the least direct gap has nearly the same slope.", "The remaining notes are on the crystal's structure and ground state.", "Another structure of this formula, one from OQMD in space group P6_3mc, lies 21 meV per atom below the crystal."]}, "run_times": {"this_property": ["r²SCAN relaxation in a fixed cell, 8 runs (8 atoms, 216 k-points): from 9 s (2 steps) to 21 s (3 steps) on 16 vCPUs (Intel Xeon), summing to 2.1 min.", "r²SCAN single point with band energies, 3 runs (8 atoms, bands at 49 k-points): from 23 s (60 k-points) to 24 s (72 k-points) on 4 vCPUs (Intel Xeon), summing to 70 s.", "Together these used 38 vCPU-minutes."]}}